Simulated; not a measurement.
{"formula": "CdCrO3", "space_group": "P-1", "property": "band gap", "method": {"name": "HSE06, without phonons or spin–orbit coupling", "program": "dft", "known_error": "In our tests on 44 magnetic insulators of 3d metals, HSE06 missed the measured gap, mostly an edge of absorption, by 0.7 eV on average, and was usually too wide."}, "notes": ["The least direct gap is taken within one spin.", "HSE06's band edges were sought on its k-mesh, at points where the ground state's bands lie at or near their edges, and where its own levels pointed to a narrower gap. So a place that symmetry doesn't fix is usually taken from those bands, and is only rough.", "HSE06 can hold up moments and open a false gap in a compound that is really a metal, as many with one d electron or a mixed valence are.", "Coordinates of k are in the reciprocal axes of the conventional cell.", "The remaining notes are on the crystal's structure and ground state.", "r²SCAN+U can choose the wrong magnetic order, or give one to a crystal that really has none.", "With a U, an order of the d orbitals can distort a crystal far more than it really does."], "values": {"band_gap_eV": 1.96, "gap_type": "indirect", "valence_top_at": "zone-boundary point k = (0.5, −0.5, 0)", "conduction_bottom_at": "near k = (−0.41, 0.18, 0.51)", "least_direct_gap_eV": 2.09, "least_direct_gap_at": "zone-boundary point k = (0.5, −0.5, 0)", "sizes_of_the_largest_moments_within_atomic_spheres_μB": {"Cr": 1.7}}, "structure": {"cell": {"a": 5.078, "b": 5.184, "c": 5.702, "alpha": 93.64, "beta": 113.55, "gamma": 119}, "sites": [["Cd", "2i", 0.2253, 0.3559, 0.0972], ["Cr", "2i", 0.1877, 0.8305, 0.5286], ["O", "2i", 0.0323, 0.9755, 0.7171], ["O", "2i", 0.2624, 0.5721, 0.7033], ["O", "2i", 0.329, 0.806, 0.2735]], "relaxed_in": "r²SCAN+U (U = 1 eV on Cr)", "starting_structure": "a calculated one from the Open Quantum Materials Database"}, "ground_state": {"method": "r²SCAN+U", "program": "dft", "energy_above_hull_meV_per_atom": 64, "band_gap_eV": 0.42, "magnetic_order": "ferromagnetic"}, "notes_on_the_results": {"notes": ["Both edges belong to the majority spin.", "The remaining notes are on the crystal's structure and ground state.", "The crystal's relaxation began in space group R-3 with 10 atoms in the primitive cell, and didn't keep that symmetry."]}, "run_times": {"this_property": ["HSE06 single point with band energies (10 atoms, 4×4×4 k-mesh, bands at 3 k-points, spin-polarised): 35 s on 16 vCPUs (Intel Xeon)."]}}